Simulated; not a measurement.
{"formula": "Ca3EuMn2O8", "space_group": "P4mm", "property": "plasma frequency and Fermi velocity", "method": {"name": "r²SCAN+U (U = 1.7 eV on Mn)", "program": "The DFT code and BoltzTraP2 26.3.1", "known_error": "In our tests on 28 metals, its plasma frequencies missed the measured ones by 13% in the median and were mostly too high, most of all in the magnets Fe and FeSn, at 1.7 and 2.6 times the measured."}, "notes": ["BoltzTraP2 interpolated the bands from 560 irreducible k-points. The sums over the Fermi surface are at 300 K, without spin–orbit coupling. The plasma frequency is Drude's, unscreened. All electrons are taken to have one mean free path λ, which isn't calculated. Correlations that make electrons heavier are left out.", "These figures depend on the U, and this method can leave a real Mott insulator metallic.", "These are the figures of the magnetic order that is given, and can change much with that order.", "The remaining notes are on the crystal's structure and ground state.", "r²SCAN puts Eu's filled 4f levels too high, which narrows the gap of a compound of divalent Eu or closes it, and its volume can be 5% too small. It also binds trivalent Eu too weakly, by about 0.6 eV for each Eu atom beyond its usual error, in our test against measurement.", "r²SCAN+U can choose the wrong magnetic order, or give one to a crystal that really has none."], "caution": "Some of these results are doubtful; see the notes after them.", "structure": {"cell": {"a": 3.764, "c": 11.802}, "sites": [["Ca", "1a", 0, 0, 0], ["Ca", "1a", 0, 0, 0.2801], ["Ca", "1b", 0.5, 0.5, 0.49], ["Eu", "1b", 0.5, 0.5, 0.7822], ["Mn", "1a", 0, 0, 0.6322], ["Mn", "1b", 0.5, 0.5, 0.14], ["O", "1a", 0, 0, 0.4723], ["O", "1a", 0, 0, 0.803], ["O", "1b", 0.5, 0.5, 0.301], ["O", "1b", 0.5, 0.5, 0.9739], ["O", "2c", 0.5, 0, 0.1376], ["O", "2c", 0.5, 0, 0.638]], "relaxed_in": "r²SCAN+U (U = 1.7 eV on Mn)", "starting_structure": "a calculated one, made by putting other elements into a structure from the Materials Project or the Crystallography Open Database and relaxing it with the learned potential PET-OMat"}, "values": {"plasma_frequency_eV": 2.5, "rms_fermi_velocity_1e5_m_per_s": 2.24, "resistivity_times_mean_free_path_1e-16_ohm_m2": 42.7, "lowest_plasma_frequency_eV": 0.03, "highest_plasma_frequency_eV": 3.06, "resistivity_times_mean_free_path_along_best_axis_1e-16_ohm_m2": 28.5, "resistivity_times_mean_free_path_along_worst_axis_1e-16_ohm_m2": null, "spin_polarisation_of_current_percent": 97}, "ground_state": {"method": "r²SCAN+U", "program": "dft", "energy_above_hull_meV_per_atom": 15, "magnetic_order": "ferrimagnetic", "kind_of_order_is_decided_in_this_method": false}, "notes_on_the_results": {"notes": ["The plasma frequency is 3.06 eV in the ab plane and 0.03 along c, with a root mean square of 2.50.", "The resistivity times λ is 28.5 × 10⁻¹⁶ Ω m² in the ab plane and 17000 along c, with a harmonic mean of 42.7. A product of over 999 isn't given as a value, since it is only rough, and the k-mesh's noise can make it far too low.", "The mean plasma frequency is 2.48 eV for the majority spin and 0.28 eV for the minority spin, which add in squares. In these sums the two spins have 0.06 and 0.51 states per eV and atom, with root-mean-square velocities of 6.94 and 0.27 × 10⁵ m/s. With one relaxation time, the current's spin polarisation is 97%, in favour of the majority spin.", "A plasma frequency under 0.2 eV may be mostly the k-mesh's noise.", "The remaining notes are on the crystal's structure and ground state.", "Its Eu has a moment of about 6 μB, which marks it as trivalent, or nearly so. The real trivalent ion has no moment in its ground state, since its orbital moment, which is left out here, cancels its spin. r²SCAN+U also puts its one empty majority-spin 4f level at or just above the Fermi level, which closes any real gap or makes it far too narrow.", "The magnetic order is undecided, since the lowest states are too close to rank with confidence.", "The crystal comes out as a metal with its U, which suits insulators: a U favours moments, and an order of charges or orbitals that would open a gap can be missed."]}, "run_times": {"this_property": ["r²SCAN+U single point with band energies, 5 runs (14 atoms, 784 k-points, spin-polarised): from 66 s (bands at 560 k-points) to 1.8 min (bands at 320 k-points) on 16 vCPUs (Intel Xeon), summing to 7.2 min.", "BoltzTraP2, band interpolation and Boltzmann transport, 3 runs (14 atoms, 6 bands): from 5 s (90 irreducible k-points) to 8 s (560 irreducible k-points) on 4 vCPUs (AMD EPYC), summing to 19 s.", "Together these used 1.9 vCPU-hours."]}}